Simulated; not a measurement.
{"formula": "Rb2MgU2Se6", "space_group": "C2/m", "property": "orbital make-up of the electronic states", "method": {"name": "r²SCAN+rVV10, with Löwdin's projections of the states", "program": "our DFT code", "known_error": "In our tests on 61 crystals, our DFT code and VASP agreed within 0.05 eV on a centre and 1 point on a share nine times in ten, but another choice of orbitals often changes a share by 10 to 60% of itself, and typically moves a centre by 0.1 eV, or by 0.3 for an early metal's d and 0.7 for a metal's p."}, "notes": ["Our DFT code projects the states on free atoms' orbitals, made orthogonal by Löwdin's method, and our own script averages over energy, so counts and shares are approximate.", "A shell's centre is the mean energy of the middle 80% of its filled states, over all its element's atoms, and its marks are the means around their 10% and 90% points. Its count includes its share of the bonds, so a formally empty shell has one too.", "Energies are from the Fermi level, and states are counted down to −12 eV, or −17 for Rb 4p, U 6d and Se 4p. A shell may have gaps between its marks, so its centre is a mean and needn't be a level. Weight in a distant band can pull a mark far out, and the centre too.", "In reality the 5f states of U are much changed by spin–orbit coupling and by correlation, which are left out, so their figures are only a rough guide.", "Densities of states are of both spins, and are converged to about 5%, except beside narrow peaks and in dips. Those at the Fermi level are averaged over about 0.1 eV, so beside a steep edge they take in its tail.", "The empty d shell of Rb isn't projected on, though those of Ca, Sr and Ba are. So the other atoms' figures take in part of that weight, and can read up to about a fifth higher than they would beside one of those three.", "The rest of the states lies in shells that aren't named, such as most elements' outer s, or in no orbital, as between the atoms. Most metals' empty p shells aren't projected on, so their neighbours' counts and shares take in part of that weight.", "The d shell of U is wide enough to take in part of the neighbours' states, so its weight in the filled states and at the Fermi level can be too high.", "These states are calculated without spin–orbit coupling, which would split Rb 4p and Se 4p.", "The remaining notes are on the crystal's structure and ground state.", "A partly filled 5f shell has several states in r²SCAN, and a calculation can end in one that is up to 0.1 eV per atom above the lowest, with another gap and another ranking of the magnetic orders.", "The ground state's moments on uranium are the spins alone, without the orbital moments that spin–orbit coupling brings. The real moments on uranium, and their order, may be quite different, or they may vanish.", "r²SCAN puts the filled 5f levels of uranium too high and the empty ones too low, which can close a gap, and then makes its magnetic order unreliable.", "The ground state's two gaps alone don't show whether spin–orbit coupling has inverted the bands.", "r²SCAN+rVV10 can give a metal moments that are too large, or that the real one lacks, and can choose the wrong order."], "caution": "The crystal's structure or ground state is in some doubt; see the notes after the results.", "structure": {"cell": {"a": 7.113, "b": 12.3, "c": 8.396, "beta": 106.25}, "sites": [["Rb", "4g", 0, 0.165, 0], ["Mg", "2c", 0, 0, 0.5], ["U", "4h", 0, 0.3336, 0.5], ["Se", "4i", 0.267, 0, 0.3101], ["Se", "8j", 0.2299, 0.1663, 0.6926]], "relaxed_in": "r²SCAN+rVV10", "starting_structure": "a calculated one from the Alexandria database"}, "values": {"filled_shells": {"Rb 4p": {"electrons_per_atom": 6.0, "centre_eV": -11.71, "lower_mark_eV": -12.1, "upper_mark_eV": -11.5}, "U 6d": {"electrons_per_atom": 2.4, "centre_eV": null, "lower_mark_eV": null, "upper_mark_eV": -2.3}, "U 5f": {"electrons_per_atom": 2.9, "centre_eV": -1.07, "lower_mark_eV": -2.5, "upper_mark_eV": -0.2}, "Se 4p": {"electrons_per_atom": 4.7, "centre_eV": -2.76, "lower_mark_eV": -4.1, "upper_mark_eV": -1.8}}, "states_at_the_fermi_level_per_eV_per_atom": 0.24, "mean_states_per_eV_per_atom_in_ranges_from_the_fermi_level": {"−1.5 to 0 eV": 0.24, "−0.3 to 0 eV": 0.24, "0 to 0.3 eV": 0.24, "0 to 1.5 eV": 0.72}, "shares_at_the_fermi_level_percent": {"U 5f": 82, "Se 4p": 11, "U 6d": 4, "the rest": 3}, "states_at_the_fermi_level_per_eV_per_atom_of_its_element": {"U 6d": 0.056, "U 5f": 1.06, "Se 4p": 0.049}}, "ground_state": {"method": "r²SCAN+rVV10", "program": "our DFT code", "energy_above_hull_meV_per_atom": 18, "magnetic_order": "ferromagnetic", "kind_of_order_is_decided_in_this_method": false}, "notes_on_the_results": {"notes": ["Part of U 6d lies far down, among the s bands, which pull its lower mark down to −13.0 eV, and can pull its centre too, which comes out at −4.57 eV, so neither is given as a value.", "Within 1.5 eV of the Fermi level the density of states, per eV and atom and averaged over about 0.1 eV, is highest (2.66) at the upper end of that range. Unaveraged, it is under 0.002, as in a gap or a very light band, from about −1.53 to −0.88 eV.", "The remaining notes are on the crystal's structure and ground state.", "The magnetic order is undecided, since the lowest states are too close to rank with confidence."]}, "run_times": {"this_property": ["Our DFT code, r²SCAN+rVV10 single point with density of states (11 atoms, 180 k-points, 968-point k-mesh for the density of states, spin-polarised): 77 s on 16 vCPUs (AMD EPYC)."]}}